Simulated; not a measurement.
{"formula": "LaPt2", "space_group": "P6/mmm", "property": "magnetocrystalline anisotropy and orbital moments", "method": {"name": "r²SCAN with spin–orbit coupling, in the projected form, by second variation, summed by tetrahedra", "program": "dft", "known_error": "On 20 ferromagnetic metals in our tests, given their measured structures and orders, it had the measured easy direction for 16 and the anisotropy constant within a factor of two for 10, but another order can reverse its sign. r²SCAN has no unique form for spins that can tilt. On 60 random magnets with small cells, in the DFT code but with smearing, older PAW data and coarser k-meshes, the spin–orbit part in its multicollinear form, which we trust less, differed from the projected form's by a median of 21%, and had the other sign for 6. In the projected form, second variation came within 10% of self-consistent runs for 56 of the 58 of those that had both."}, "notes": ["With so heavy an element, second variation can be a third off a self-consistent result.", "The anisotropy is for 0 K, and includes the dipolar energy. We haven't tested the orbital moments against measurements."], "caution": "The crystal's structure or ground state is in some doubt; see the notes after the results.", "values": {"anisotropy_constant_MJ_per_m3": 1.24, "anisotropy_energy_meV_per_magnetic_atom": 0.27, "easy_axis": "c", "direction_is_clear_of_the_k_point_error": true, "spin_magnetisation_T": 0.05, "orbital_moments_μB": {"spins along c": {"Pt": 0.043}, "spins along a": {"Pt": 0.018}}}, "structure": {"cell": {"a": 4.479, "c": 3.97}, "sites": [["La", "1a", 0, 0, 0], ["Pt", "2d", "1/3", "2/3", 0.5]], "relaxed_in": "r²SCAN", "starting_structure": "a calculated one from the Alexandria database"}, "ground_state": {"method": "r²SCAN", "program": "dft", "energy_above_hull_meV_per_atom": 80, "magnetic_order": "ferromagnetic", "kind_of_order_is_decided_in_this_method": false}, "notes_on_the_results": {"notes": ["Spin–orbit coupling is added to the collinear state by second variation. In r²SCAN the spin moments within atomic spheres are Pt 0.14 μB.", "The easy axis is c. Spins at right angles to it, along a, cost 0.266 meV per magnetic atom more, so K = 1.24 MJ/m³, to within about 0.09 from the k-points and how they are summed.", "In meV per magnetic atom, the energy along a less that along c is made of +0.239 from spin–orbit coupling in second variation with smearing, +0.027 from removing the smearing and +0.000 from the dipolar fields between the atoms (without a sample's shape). Half the change in each element's spin–orbit energy is La −0.011, Pt +0.221. That splits what two elements cause together equally between them, and would add up to the first part if second order were exact.", "Orbital moments are means over a site's atoms, projected on orthogonalised (Löwdin) atomic orbitals, in second variation, and positive where parallel to the atom's spin.", "The anisotropy field 2|K|/M would be 61.9 T and the hardness 24.83, but no field, magnetic hardness or energy product is given as a value where μ₀M is under 0.2 T.", "The dipolar part is summed over the spin density of the run without spin–orbit coupling. It leaves out each atom's field on itself, taking an atom to be all the points that lie nearest to it.", "In its projected form, r²SCAN sees the spin density only along the direction that is being tested, so a tilt of the spins away from that direction has no exchange field.", "The finest k-mesh has 21,870 points. The directions' energies are summed on it by tetrahedra, which have no smearing but converge more slowly with the k-mesh. The density, the spin and orbital moments and the elements' shares have a Gaussian smearing of 0.1 eV. The PAW data and the cutoff, of 627 eV, are the defaults of the DFT code.", "The remaining notes are on the crystal's structure and ground state.", "Another structure of this formula, a measured one (COD 1523578) in space group Fd-3m, lies 70 meV per atom below the crystal.", "The magnetic order is undecided, since the lowest states are too close to rank with confidence. DFT often gives a metal weak moments that the real one lacks, so this one's may not be real.", "The moments vanish in a run with spin–orbit coupling, so the magnetic order that is given may exist only without it."]}, "run_times": {"this_property": ["r²SCAN single point (3 atoms, 810 k-points, spin-polarised): 12 s on 4 vCPUs (Intel Xeon).", "NumPy and SciPy, dipolar sum over the spin density: 2 s on 4 vCPUs (Intel Xeon).", "r²SCAN single point with force-theorem magnetic anisotropy, continued from the converged state, 2 runs (3 atoms, 810 k-points, spin-polarised): 1.9 min (6,480-point k-mesh for the non-self-consistent bands) and 7.3 min (21,870-point k-mesh for the non-self-consistent bands) on 4 vCPUs (Intel Xeon).", "Together these used 38 vCPU-minutes."]}}